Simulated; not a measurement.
{"material": "amorphous SiO₂/largely crystalline HfO₂ with an oxide layer of 75% Ti and 25% Mg", "family": "dipole layers between amorphous silica and largely crystalline hafnia", "design": {"dopant": "Mg", "codopant": "Ti", "share": 75}, "added_cations_1e14_per_cm2": {"Mg": 1.81, "Ti": 5.44}, "method": "Learned potentials made this structure. NEP89 quenched the two films, and PET-MAD relaxed them, and then, with every mass set to 25 u, melted the middle of the stack at 5000 K, held it at 3200 K for 4.5 ps, cooled it to 1400 K in 9 ps and then to 100 K, and relaxed it. r²SCAN at 500 eV (PAW, Γ point, dipole correction) then relaxed it for up to 12 steps, towards 0.12 eV/Å. Atoms tagged 0 stayed where the potentials put them, and those tagged 2 moved as one body. The undoped stacks' and crystalline oxides' values were calculated beforehand in the DFT code, with the same PAW files. A threshold shift is the vacuum step of a blank, which is the same stack with a layer of HfO₂, less this stack's.", "check_against_measurements": "This method missed its check: for six elements, differences between mean shifts were 0.32 V off, where 0.25 was allowed and predicting no change gives 0.44. That supports a large change's direction, and not its size. The other quantities are unchecked. Measured with Ti alone, in other stacks: about +0.25 V for 1 nm of its oxide (Maeng et al., Applied Physics Letters 96, 082905, 2010).", "limits": "There is no silicon channel, gate metal or fixed charge, and the layer was put at the interface by hand. The potentials have no explicit long-range electrostatics. PET-MAD's energies favour large dipoles more than r²SCAN's do, so it probably exaggerates differences between layers. The slab's free faces can set its gap. The melt's height is fixed by an assumed volume for each oxide, which the added thickness mostly repeats.", "note": "This is one small glass. Its step scatters from glass to glass by 0.6 to 1.2 V, depending on the layer, so only the mean of many is a prediction. A state's shares are as the DFT code divides it among the atoms, and another division would give other shares.", "zero_of_the_shifts": "The blank only adds HfO₂ to HfO₂, which should shift nothing, yet its vacuum step lies 0.26 ± 0.05 V from that of the stack with no layer, for an unknown cause. So the zero of these shifts is unsure by about that much, and those from the blank were mostly more negative than the measured ones. This layer's mean shift is negative from the blank and positive from the stack with no layer, so the calculation doesn't show which way it moves a threshold.", "threshold_shift_of_all_cells_V": {"mean": -0.209, "standard_error": 0.064, "cells": 125, "mean_from_the_stack_with_no_layer": 0.057}, "r2SCAN": {"vacuum_step_hafnia_less_silica_eV": 0.112, "slab_gap_eV": 2.508, "highest_filled_state_shares": {"Si": 0.0, "O": 0.95, "Hf": 0.05, "Ti": 0.0, "Mg": 0.0}, "lowest_empty_state_shares": {"Si": 0.02, "O": 0.2, "Hf": 0.0, "Ti": 0.78, "Mg": 0.0}, "threshold_shift_V": -1.806, "largest_force_left_eV_per_angstrom": 0.061, "dopants": {"Mg": {"effective_coordination_number": 3.75, "oxygen_bond_angstrom": 1.994, "share_of_its_oxygens_on_Si": 0.88, "share_of_its_oxygens_on_Hf": 0.0}, "Ti": {"effective_coordination_number": 4.33, "oxygen_bond_angstrom": 1.871, "share_of_its_oxygens_on_Si": 0.5, "share_of_its_oxygens_on_Hf": 0.42}}, "Si_O_Si_bridges": 40, "oxygens_on_one_Si": 16, "O_O_bonds": 0}, "structure_from_the_learned_potentials": {"cell_angstrom": [10.5, 10.5, 29.0], "elements": "Si O O O O O Si O O O O O Si Si O Si O O O Si O O O Si O Si Si Si O O Si Si O Si Si Si O O O Si Si O Si O O Si O O O O O Si O Si O O O O Si O Si O Si O O O O O O O O O O O O O O O Hf Hf O O O O O Hf Hf Hf Hf O O O O O O O Hf O Hf Hf O Hf O Hf Hf O O O O O Hf O O O O O O Hf O O O Hf O O Hf Hf O Hf O O Hf O Hf Hf O Hf O O O O O O Hf Hf Ti O Ti Mg O O O O Ti O Ti Mg Ti O O O O O O Ti O O", "tags": "1101111100111111100001001000011101100010000010000010101010100010111001111112221212212121112122112122222122211121121221121211111222122122111222111111111111111111111111", "positions_angstrom": [[1.597, 3.174, 13.081], [0.191, 2.094, 16.334], [5.498, 1.942, 7.876], [6.11, 6.436, 10.911], [0.491, 2.015, 12.813], [3.793, 7.738, 10.011], [2.637, 6.74, 9.536], [8.201, 1.022, 16.047], [8.62, 5.064, 6.777], [3.021, 6.167, 8.083], [2.72, 5.639, 15.815], [8.616, 7.144, 11.59], [5.288, 7.838, 10.665], [6.627, 1.59, 12.461], [3.357, 5.907, 13.238], [5.95, 3.102, 15.025], [4.912, 4.318, 14.553], [2.45, 4.68, 5.874], [6.457, 4.384, 8.105], [3.416, 8.642, 6.338], [3.221, 0.674, 7.516], [8.3, 6.007, 9.268], [1.993, 8.897, 7.134], [6.089, 3.212, 7.054], [6.039, 0.318, 13.239], [8.752, 9.887, 7.399], [2.376, 6.126, 6.568], [6.188, 8.374, 7.888], [5.011, 3.895, 6.051], [3.538, 1.593, 9.934], [2.071, 5.878, 12.219], [3.874, 1.729, 11.51], [9.232, 0.253, 6.099], [7.727, 5.968, 10.793], [8.318, 4.896, 15.329], [0.744, 7.982, 7.66], [3.233, 3.182, 7.869], [9.786, 8.64, 7.571], [1.122, 7.549, 9.247], [7.53, 5.58, 7.892], [8.826, 3.444, 6.678], [0.48, 1.343, 7.717], [0.002, 1.269, 6.157], [3.533, 9.895, 5.307], [2.514, 5.597, 10.646], [3.462, 3.5, 6.27], [7.404, 2.807, 6.206], [4.726, 8.61, 7.271], [8.807, 0.345, 8.718], [3.287, 2.171, 5.363], [9.749, 4.201, 15.014], [3.953, 1.818, 8.418], [3.001, 2.87, 12.28], [2.821, 0.724, 5.91], [1.106, 4.627, 12.548], [9.991, 2.781, 5.75], [10.497, 9.634, 11.798], [9.069, 2.975, 8.22], [3.932, 5.687, 14.794], [6.768, 6.92, 7.47], [9.789, 1.638, 8.777], [0.836, 6.633, 6.73], [0.543, 3.558, 15.789], [7.237, 9.408, 7.225], [5.125, 8.474, 12.115], [10.344, 1.715, 10.269], [0.94, 4.335, 17.137], [3.229, 7.18, 5.656], [1.272, 0.677, 5.396], [7.699, 4.545, 11.434], [5.478, 2.087, 11.424], [6.15, 8.601, 9.501], [8.887, 7.252, 18.464], [9.05, 5.347, 20.06], [8.873, 1.837, 19.929], [10.1, 5.388, 23.644], [2.043, 5.393, 23.683], [7.611, 3.645, 21.875], [10.213, 0.279, 16.262], [0.895, 0.138, 23.264], [6.816, 9.124, 16.656], [10.137, 3.637, 21.686], [2.044, 8.887, 23.683], [1.285, 7.153, 17.916], [4.844, 5.399, 23.625], [10.444, 0.13, 19.601], [3.475, 8.892, 22.148], [10.43, 3.587, 19.526], [7.827, 5.456, 18.394], [3.598, 8.862, 20.017], [4.846, 1.899, 23.626], [1.004, 8.874, 19.808], [10.137, 7.139, 21.687], [4.886, 7.144, 21.666], [9.149, 10.431, 18.02], [4.108, 1.83, 19.915], [8.728, 5.395, 22.171], [3.806, 7.172, 17.826], [8.727, 1.895, 22.17], [0.895, 7.14, 23.265], [7.613, 7.147, 21.875], [6.136, 0.147, 23.258], [4.844, 8.896, 23.622], [2.4, 8.769, 18.288], [0.896, 3.639, 23.265], [2.357, 0.139, 21.865], [4.884, 3.642, 21.67], [7.724, 5.711, 13.997], [0.92, 1.88, 19.504], [3.716, 5.486, 20.093], [6.137, 3.646, 23.258], [8.976, 3.706, 18.075], [4.97, 6.834, 15.278], [7.284, 5.397, 23.688], [0.189, 10.155, 14.447], [2.359, 3.642, 21.868], [10.1, 8.895, 23.642], [7.637, 8.903, 18.592], [6.668, 0.418, 18.691], [2.046, 1.888, 23.683], [6.143, 8.773, 19.912], [6.137, 7.147, 23.255], [6.215, 5.375, 19.665], [8.944, 9.094, 20.145], [5.01, 7.02, 19.573], [6.693, 10.47, 15.191], [7.742, 8.932, 14.086], [3.476, 1.892, 22.151], [7.287, 1.898, 23.693], [7.609, 0.148, 21.876], [4.802, 3.744, 19.475], [7.284, 8.898, 23.689], [3.475, 5.394, 22.15], [4.922, 10.481, 19.507], [2.356, 7.142, 21.863], [8.727, 8.898, 22.169], [6.33, 7.182, 17.932], [1.079, 5.241, 19.504], [3.623, 4.177, 17.927], [4.884, 0.145, 21.669], [10.104, 1.889, 23.639], [10.135, 0.135, 21.684], [0.022, 7.013, 19.586], [7.881, 1.919, 18.083], [2.368, 5.429, 17.666], [1.256, 7.264, 12.082], [0.85, 8.838, 13.425], [6.418, 4.714, 12.819], [8.138, 1.265, 11.987], [4.888, 9.42, 15.068], [5.541, 1.704, 15.618], [4.262, 9.641, 17.69], [9.942, 0.944, 11.851], [1.176, 10.166, 17.516], [4.256, 9.535, 13.335], [10.353, 7.845, 10.865], [8.466, 7.445, 13.58], [3.54, 0.37, 12.277], [2.617, 8.843, 13.771], [8.34, 5.946, 16.487], [7.194, 3.788, 15.789], [6.651, 2.865, 13.513], [10.146, 7.564, 14.093], [5.158, 8.126, 16.636], [6.394, 3.159, 18.401], [1.737, 3.324, 14.68]]}, "structure_after_r2SCAN": {"cell_angstrom": [10.5, 10.5, 29.0], "elements": "Si O O O O O Si O O O O O Si Si O Si O O O Si O O O Si O Si Si Si O O Si Si O Si Si Si O O O Si Si O Si O O Si O O O O O Si O Si O O O O Si O Si O Si O O O O O O O O O O O O O O O Hf Hf O O O O O Hf Hf Hf Hf O O O O O O O Hf O Hf Hf O Hf O Hf Hf O O O O O Hf O O O O O O Hf O O O Hf O O Hf Hf O Hf O O Hf O Hf Hf O Hf O O O O O O Hf Hf Ti O Ti Mg O O O O Ti O Ti Mg Ti O O O O O O Ti O O", "tags": "1101111100111111100001001000011101100010000010000010101010100010111001111112221212212121112122112122222122211121121221121211111222122122111222111111111111111111111111", "positions_angstrom": [[1.7, 3.116, 13.066], [0.386, 1.888, 16.33], [5.498, 1.942, 7.876], [6.099, 6.453, 10.766], [0.616, 1.932, 12.782], [3.785, 7.783, 10.001], [2.655, 6.743, 9.546], [8.294, 0.877, 16.193], [8.62, 5.064, 6.777], [3.021, 6.167, 8.083], [2.89, 5.478, 15.857], [8.604, 7.13, 11.603], [5.291, 7.86, 10.639], [6.732, 1.49, 12.547], [3.447, 5.838, 13.261], [6.061, 2.998, 15.098], [5.052, 4.225, 14.532], [2.45, 4.68, 5.874], [6.457, 4.384, 8.105], [3.416, 8.642, 6.338], [3.221, 0.674, 7.516], [8.307, 5.968, 9.272], [1.993, 8.897, 7.134], [6.089, 3.212, 7.054], [6.162, 0.222, 13.334], [8.752, 9.887, 7.399], [2.376, 6.126, 6.568], [6.188, 8.374, 7.888], [5.011, 3.895, 6.051], [3.65, 1.569, 9.954], [2.172, 5.827, 12.225], [3.984, 1.674, 11.544], [9.232, 0.253, 6.099], [7.693, 5.975, 10.793], [8.459, 4.77, 15.452], [0.744, 7.982, 7.66], [3.233, 3.182, 7.869], [9.786, 8.64, 7.571], [1.131, 7.532, 9.248], [7.53, 5.58, 7.892], [8.826, 3.444, 6.678], [0.48, 1.343, 7.717], [0.002, 1.269, 6.157], [3.533, 9.895, 5.307], [2.611, 5.576, 10.641], [3.462, 3.5, 6.27], [7.404, 2.807, 6.206], [4.726, 8.61, 7.271], [8.807, 0.345, 8.718], [3.287, 2.171, 5.363], [9.827, 3.989, 15.058], [3.953, 1.818, 8.418], [3.103, 2.834, 12.267], [2.821, 0.724, 5.91], [1.201, 4.57, 12.539], [9.991, 2.781, 5.75], [10.571, 9.593, 11.814], [9.069, 2.975, 8.22], [4.06, 5.596, 14.806], [6.768, 6.92, 7.47], [9.789, 1.638, 8.777], [0.836, 6.633, 6.73], [0.66, 3.374, 15.797], [7.237, 9.408, 7.225], [5.19, 8.446, 12.116], [10.375, 1.7, 10.256], [1.085, 4.19, 17.098], [3.229, 7.18, 5.656], [1.272, 0.677, 5.396], [7.665, 4.572, 11.481], [5.589, 2.013, 11.514], [6.136, 8.665, 9.485], [8.973, 7.009, 18.694], [9.161, 5.072, 20.207], [8.978, 1.604, 20.102], [10.208, 5.157, 23.799], [2.15, 5.163, 23.838], [7.718, 3.415, 22.03], [10.33, 0.098, 16.371], [1.002, -0.092, 23.419], [6.906, 8.974, 16.765], [10.245, 3.407, 21.842], [2.152, 8.657, 23.838], [1.409, 6.886, 18.06], [4.952, 5.169, 23.78], [10.511, -0.118, 19.786], [3.583, 8.662, 22.304], [10.536, 3.311, 19.731], [7.951, 5.156, 18.546], [3.689, 8.644, 20.144], [4.954, 1.668, 23.782], [1.081, 8.635, 19.895], [10.244, 6.909, 21.842], [4.993, 6.914, 21.822], [9.275, 10.229, 18.138], [4.247, 1.626, 20.045], [8.836, 5.165, 22.326], [3.916, 6.964, 17.919], [8.835, 1.665, 22.326], [1.003, 6.91, 23.421], [7.721, 6.917, 22.031], [6.243, -0.083, 23.414], [4.952, 8.666, 23.778], [2.492, 8.535, 18.399], [1.004, 3.409, 23.421], [2.464, -0.091, 22.02], [4.992, 3.412, 21.825], [7.878, 5.628, 14.139], [1.024, 1.604, 19.61], [3.838, 5.266, 20.238], [6.245, 3.416, 23.413], [9.157, 3.438, 18.208], [5.091, 6.74, 15.297], [7.392, 5.167, 23.843], [0.22, 10.026, 14.503], [2.467, 3.412, 22.023], [10.208, 8.665, 23.798], [7.741, 8.684, 18.721], [6.758, 0.222, 18.836], [2.154, 1.658, 23.838], [6.247, 8.558, 20.044], [6.245, 6.917, 23.41], [6.332, 5.196, 19.795], [9.001, 8.931, 20.289], [5.105, 6.815, 19.708], [6.778, 10.347, 15.322], [7.843, 8.841, 14.197], [3.584, 1.662, 22.306], [7.395, 1.668, 23.848], [7.717, -0.082, 22.032], [4.918, 3.547, 19.611], [7.392, 8.668, 23.844], [3.583, 5.164, 22.306], [5.024, 10.262, 19.667], [2.464, 6.912, 22.019], [8.835, 8.668, 22.324], [6.419, 7.009, 18.031], [1.181, 4.946, 19.598], [3.768, 3.993, 18.037], [4.991, -0.085, 21.825], [10.212, 1.659, 23.794], [10.243, -0.095, 21.839], [0.148, 6.72, 19.737], [8.003, 1.695, 18.254], [2.49, 5.218, 17.698], [1.349, 7.211, 12.071], [0.932, 8.797, 13.441], [6.563, 4.611, 12.996], [8.224, 1.173, 12.004], [4.967, 9.333, 15.134], [5.628, 1.608, 15.684], [4.377, 9.422, 17.813], [10.025, 0.893, 11.839], [1.309, 9.859, 17.482], [4.36, 9.479, 13.408], [10.386, 7.795, 10.93], [8.533, 7.361, 13.618], [3.651, 0.323, 12.321], [2.698, 8.792, 13.792], [8.559, 5.739, 16.673], [7.264, 3.722, 15.883], [6.829, 2.744, 13.613], [10.232, 7.465, 14.033], [5.262, 7.957, 16.77], [6.58, 3.031, 18.556], [1.839, 3.216, 14.661]]}, "run_times": ["melt and quench of 2 cells with the learned potential PET-MAD, 64 runs (166 atoms): 2,293 to 5,733 s each on 4 vCPUs (AMD EPYC, Intel Xeon).", "r²SCAN relaxation, 127 runs (166 atoms): 90 to 1,188 s each on 16 vCPUs (AMD EPYC, Intel Xeon).", "HSE06 single point, 4 runs (166 atoms): 429 to 590 s each on 16 vCPUs (AMD EPYC)."]}